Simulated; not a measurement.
{"formula": "NaH3Se2O6", "space_group": "P2_1/c", "property": "the gap in a hybrid made for molecules, with unscreened exchange at long range", "method": {"name": "a long-range corrected hybrid, starting from the crystal as relaxed in r²SCAN", "program": "dft", "settings": {"hybrid": "CAM-B3LYP"}, "run_in": "CAM-B3LYP", "as_run": ["The DFT code calculated the crystal as relaxed in r²SCAN, with no atom moved, in CAM-B3LYP, which has 19% exact exchange at short range and 65% at long range, with parameters fitted to molecules."], "in_general": "CAM-B3LYP (Yanai et al., 2004) and LC-ωPBE (Vydrov and Scuseria, 2006) lack a crystal's screening. Spin–orbit coupling and zero-point motion are left out. Allowing for those, in our tests CAM-B3LYP's gaps were 1 to 3 eV too wide in semiconductors and main-group oxides, and LC-ωPBE's 4 to 5, reaching 5 and 7 with partly filled d shells. CAM-B3LYP was within about 1 eV in alkali halides and alkaline-earth fluorides. The DFT code gives the levels and the moments. Our own scripts find the band edges, taking levels between the k-mesh's points from a like hybrid of shorter range.", "caveats": ["In the real crystal, each H lies in one of two places at random. Here a third of them lie midway between those places, and the rest in one of them."]}, "notes": ["The DFT code calculated the crystal as relaxed in r²SCAN, with no atom moved, in CAM-B3LYP, which has 19% exact exchange at short range and 65% at long range, with parameters fitted to molecules."], "structure": {"cell": {"a": 5.804, "b": 4.853, "c": 11.564, "beta": 118.19}, "sites": [["Na", "2a", 0, 0, 0], ["H", "2b", 0.5, 0, 0], ["H", "4e", 0.2774, 0.0424, 0.6653], ["Se", "4e", 0.3274, 0.6195, 0.832], ["O", "4e", 0.1463, 0.7089, 0.1936], ["O", "4e", 0.332, 0.6741, 0.4531], ["O", "4e", 0.3519, 0.2099, 0.6415]], "relaxed_in": "r²SCAN", "starting_structure": "a calculated one from the Materials Cloud three-dimensional crystals database, as copied in the data set Massive Atomic Diversity"}, "values": {"band_gap_by_CAM-B3LYP_in_eV": 8.97}, "notes_on_the_results": {"notes": ["Band gap (CAM-B3LYP): 8.97 eV, indirect, from the zone-boundary point k = (0, 0.5, 0.5) to a point near k = (0.5, 0.2, 0). The least direct gap is 9.14 eV, at a point near k = (0.5, 0.24, 0). r²SCAN's own gap is 4.75 eV, and its least direct gap is 4.90 eV. Here k is in the reciprocal axes of the conventional cell."]}, "run_times": {"this_calculation": ["CAM-B3LYP single point (24 atoms, 16 k-points): 49 s on 16 vCPUs (Intel Xeon).", "The DFT code, double-range-separated hybrid single point with band energies (24 atoms, 16 k-points, bands at 6 k-points): 46 s on 16 vCPUs (AMD EPYC).", "Together these used 25 vCPU-minutes."]}}